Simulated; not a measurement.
{"formula": "Ca3Fe2O6", "space_group": "I4/mmm", "property": "relaxed structure and formation energy", "method": {"name": "r²SCAN+U (U = 2.5 eV on Fe)", "program": "dft", "known_error": "On oxides and halides with a U in our tests, it missed measured formation enthalpies by 0.03 eV per atom and volumes by 1% on average. Its competing phases and elements may have used one too. Put on one zero, their energies agreed within 0.13 meV per atom in nine of ten, but about one magnetic run in fifty ended in another state."}, "notes": ["A learned potential took the relaxation's first steps, and DFT finished it. No distortion of lower symmetry was looked for, except any that an order of spins or orbitals brings, so the crystal may be unstable against one.", "The hull is built from a list of measured and predicted phases of these elements, in the same method. Most of those were relaxed by a learned potential and then loosely by DFT, which in a few left the potential's cell as it was.", "The energies of the metals with a U, and of O₂, F₂ and Cl₂, each have a shift that is fitted to measured formation enthalpies.", "A label such as Ca1 counts that element's sites, in the structure's order.", "The formation energy is relative to fcc Ca, Fe's fitted energy and O₂'s fitted energy.", "Its gap is called direct or indirect in the zone of the magnetic cell, which is twice as large as the crystal's primitive cell and folds its bands.", "In our tests on oxides, the gap in r²SCAN with a U missed measured ones by 0.5 eV on average, and was about as often too wide as too narrow.", "r²SCAN+U can choose the wrong magnetic order, or give one to a crystal that really has none."], "structure": {"cell": {"a": 3.819, "c": 18.809}, "sites": [["Ca", "2a", 0, 0, 0], ["Ca", "4e", 0, 0, 0.1806], ["Fe", "4e", 0, 0, 0.399], ["O", "4e", 0, 0, 0.2992], ["O", "8g", 0, 0.5, 0.0817]], "relaxed_in": "r²SCAN+U (U = 2.5 eV on Fe)", "before_relaxation": {"source": "a calculated one from the Open Quantum Materials Database", "space_group": "I4/mmm", "cell": {"a": 3.831, "c": 18.672}, "sites": [["Ca", "2a", 0, 0, 0], ["Ca", "4e", 0, 0, 0.18], ["Fe", "4e", 0, 0, 0.3991], ["O", "4e", 0, 0, 0.2986], ["O", "8g", 0, 0.5, 0.0821]]}}, "values": {"formation_energy_eV_per_atom": -2.561, "energy_above_hull_meV_per_atom": 43, "band_gap_eV": 2.44, "gap_is_direct": false, "least_direct_gap_eV": 2.74, "density_g_per_cm3": 3.97, "volume_Å3_per_atom": 12.47, "magnetic_order": "antiferromagnetic", "kind_of_order_is_decided_in_this_method": true, "net_moment_μB_per_formula_unit": 0.0, "dimensions_of_bonding": 3, "is_polar": false, "nearest_neighbours_Å": {"Fe–O": 1.88, "Ca–O": 2.23}, "neighbours": {"Ca1": "8 O at 2.45 Å [CaO₈ cube]", "Ca2": "9 O (1 at 2.23, 4 at 2.67 and 4 at 2.73 Å)", "Fe": "5 O (1 at 1.88 and 4 at 1.94 Å) [FeO₅ square pyramid]", "O1": "1 Fe at 1.88 Å and 5 Ca (1 at 2.23 and 4 at 2.73 Å)", "O2": "2 Fe at 1.94 Å (158° apart) and 4 Ca (2 at 2.45 and 2 at 2.67 Å)"}, "shortest_distances_of_other_pairs_Å": {"Ca–Fe": 3.09, "Ca–Ca": 3.4, "Fe–Fe": 3.8}, "lowest_mixture_of_other_formulas": [{"formula": "Ca2Fe2O5", "space_group": "Pnma", "share_of_atoms": 0.818, "formation_energy_eV_per_atom": -2.452, "structure_is_from": "the Materials Project"}, {"formula": "CaO", "space_group": "Fm-3m", "share_of_atoms": 0.182, "formation_energy_eV_per_atom": -3.293, "structure_is_from": "the Materials Project"}], "energy_above_that_mixture_meV_per_atom": 43}, "notes_on_the_results": {"notes": ["Through its 8 O, Ca1 shares faces with 2 Ca, edges with 4 Ca and 8 Fe, and corners with 8 Ca. Through its 9 O, Ca2 shares faces with 5 Ca and 4 Fe, edges with 4 Ca, and corners with 8 Ca and 1 Fe. Through its 5 O, Fe shares faces with 4 Ca, edges with 4 Ca, and corners with 1 Ca and 4 Fe (Fe–O–Fe 158°).", "Another structure of this formula, one built by analogy in space group R-3c, lies 23 meV per atom above the crystal.", "The relaxed crystal is itself among the listed phases, one built by analogy with a form of Sr₃Fe₂O₆.", "Occupations of the d shells' natural orbitals, out of 1 for each spin, with U = 2.5 eV on Fe: Fe, majority 1.00 × 3, 0.98 × 2 and minority 0.29, 0.24, 0.16 × 2, 0.11."]}, "run_times": {"relaxation_and_ground_state": ["The learned potential PET-OMat, first guess at the structure, which DFT may not use (11 atoms): 8 s on 4 vCPUs (AMD EPYC).", "r²SCAN+U single point, 10 runs (spin-polarised): from 9 s (11 atoms, 72 k-points) to 30 s (22 atoms, 64 k-points, light settings) on 4 vCPUs (AMD EPYC), summing to 2.9 min.", "r²SCAN+U single point, 4 runs (spin-polarised): from 11 s (11 atoms, 675 k-points) to 20 s (22 atoms, 189 k-points) on 16 vCPUs (AMD EPYC), summing to 62 s.", "r²SCAN+U search for the lowest filling of the orbitals (11 atoms, 25 k-points, spin-polarised, light settings): 15 s on 4 vCPUs (AMD EPYC).", "r²SCAN+U relaxation, 2 runs (spin-polarised): 12 s (11 atoms, 256 k-points, 5 steps) and 16 s (22 atoms, 36 k-points, 6 steps) on 16 vCPUs (AMD EPYC).", "r²SCAN+U single point (11 atoms, 128 k-points, light settings): 8 s on 4 vCPUs (AMD EPYC).", "r²SCAN+U single point with band energies, 3 runs (22 atoms, 189 k-points, spin-polarised): from 12 s (bands at 7 k-points) to 34 s (bands at 74 k-points) on 16 vCPUs (AMD EPYC), summing to 72 s.", "Together these used 57 vCPU-minutes."]}}